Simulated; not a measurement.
{"formula": "BaMgHgF6", "space_group": "Imma", "property": "relaxed structure and formation energy", "method": {"name": "r²SCAN", "program": "dft", "known_error": "On oxides and halides in our tests, it missed measured formation enthalpies by 0.07 eV per atom and volumes by 1% on average. Its competing phases and elements may have used any of our builds. Put on one zero, their energies agreed within 0.13 meV per atom in nine of ten, but about one magnetic run in fifty ended in another state."}, "notes": ["A learned potential took the relaxation's first steps, and DFT finished it. No distortion of lower symmetry was looked for, except any that an order of spins or orbitals brings, so the crystal may be unstable against one.", "The values with spin–orbit coupling rest on a further run, with no atom moved. All the others leave it out.", "The hull is built from a list of measured and predicted phases of these elements, in the same method. Most of those were relaxed by a learned potential and then loosely by DFT, which in a few left the potential's cell as it was.", "A label such as F1 counts that element's sites, in the structure's order.", "The formation energy is relative to bcc Ba, hcp Mg, solid Hg and F₂ molecules.", "Our list of phases has no other structure of this formula, so none was compared.", "The gap of a halide in r²SCAN is typically 25 to 35% too narrow, by our tests.", "With spin–orbit coupling a gap in r²SCAN is usually too narrow, so it needn't be nearer the real one than the gap without."], "values": {"formation_energy_eV_per_atom": -3.182, "energy_above_hull_meV_per_atom": 38, "cohesive_energy_eV_per_atom": 4.24, "band_gap_eV": 3.2, "gap_is_direct": false, "least_direct_gap_eV": 3.4, "density_g_per_cm3": 6.01, "volume_Å3_per_atom": 14.61, "magnetic_order": "none", "formation_energy_with_spin_orbit_eV_per_atom": -3.174, "band_gap_with_spin_orbit_eV": 3.09, "least_direct_gap_with_spin_orbit_eV": 3.25, "dimensions_of_bonding": 3, "is_polar": false, "nearest_neighbours_Å": {"Mg–F": 1.96, "Hg–F": 2.27, "Ba–F": 2.68}, "neighbours": {"Ba": "9 F (4 at 2.68, 4 at 2.83 and 1 at 2.88 Å) [2 more F at 3.62 Å]", "Mg": "6 F at 1.96 Å [MgF₆ octahedron, angles 84 to 96°]", "Hg": "8 F (2 at 2.27, 4 at 2.50 and 2 at 2.51 Å)", "F1": "2 Mg at 1.96 Å (132° apart) and 2 Hg at 2.51 Å", "F2": "2 Hg at 2.27 Å (106° apart) and 1 Ba at 2.88 Å", "F3": "1 Mg at 1.96 Å, 1 Hg at 2.50 Å and 2 Ba at 2.68 and 2.83 Å"}, "shortest_distances_of_other_pairs_Å": {"Mg–Mg": 3.58, "Mg–Hg": 3.59, "Hg–Hg": 3.62, "Ba–Mg": 3.81, "Ba–Ba": 3.98}, "lowest_mixture_of_other_formulas": [{"formula": "Ba2Mg3F10", "space_group": "C2/m", "share_of_atoms": 0.556, "formation_energy_eV_per_atom": -3.988, "structure_is_from": "the Materials Project"}, {"formula": "HgF2", "space_group": "Fm-3m", "share_of_atoms": 0.278, "formation_energy_eV_per_atom": -1.614, "structure_is_from": "the Materials Project"}, {"formula": "Ba2HgF6", "space_group": "P-3", "share_of_atoms": 0.167, "formation_energy_eV_per_atom": -3.334, "structure_is_from": "our own calculations"}], "energy_above_that_mixture_meV_per_atom": 38}, "structure": {"cell": {"a": 7.155, "b": 7.239, "c": 10.155}, "sites": [["Ba", "4e", 0, 0.25, 0.5813], ["Mg", "4c", 0.25, 0.25, 0.25], ["Hg", "4a", 0, 0, 0], ["F", "4e", 0, 0.25, 0.1712], ["F", "4e", 0, 0.25, 0.8651], ["F", "16j", 0.1985, 0.0595, 0.3825]], "relaxed_in": "r²SCAN", "before_relaxation": {"source": "a calculated one from the Alexandria database", "space_group": "Imma", "cell": {"a": 7.286, "b": 7.327, "c": 10.35}, "sites": [["Ba", "4e", 0, 0.25, 0.5799], ["Mg", "4c", 0.25, 0.25, 0.25], ["Hg", "4a", 0, 0, 0], ["F", "4e", 0, 0.25, 0.1726], ["F", "4e", 0, 0.25, 0.866], ["F", "16j", 0.1982, 0.0592, 0.3824]]}}, "notes_on_the_results": {"notes": ["Through its 9 F, Ba shares faces with 2 Ba, edges with 2 Mg and 4 Hg, and corners with 4 Mg and 2 Hg. Through its 6 F, Mg shares edges with 2 Ba and 4 Hg, and corners with 4 Ba and 2 Mg (Mg–F–Mg 132°). Through its 8 F, Hg shares edges with 4 Ba, 4 Mg and 2 Hg, and corners with 2 Ba.", "No moments survive from a start with parallel spins.", "The band gap is indirect, from a point near k = (0.5, 0, 0) to Γ. The least direct gap lies at Γ. Here k is in the reciprocal axes of the conventional cell."]}, "run_times": {"relaxation_and_ground_state": ["The learned potential PET-MAD, first guess at the structure, which DFT may not use (18 atoms): 13 s on 4 vCPUs (AMD EPYC).", "r²SCAN single point, 3 runs (18 atoms): from 12 s (3×3×3 k-mesh) to 44 s (144 k-points) on 4 vCPUs (Intel Xeon), summing to 75 s.", "r²SCAN relaxation (18 atoms, 48 k-points, 4 steps): 10 s on 16 vCPUs (AMD EPYC).", "r²SCAN single point with band energies (18 atoms, 48 k-points, bands at 55 k-points): 21 s on 16 vCPUs (Intel Xeon).", "r²SCAN single point with band energies (18 atoms, 48 k-points, bands at 11 k-points): 20 s on 4 vCPUs (Intel Xeon).", "r²SCAN+SOC single point with band energies, 2 runs (18 atoms, 3×3×3 k-mesh): 18 s (bands at 12 k-points) and 18 s (with a search for the band edges over many further k-points) on 16 vCPUs (Intel Xeon).", "Together these used 25 vCPU-minutes."]}}